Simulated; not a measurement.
{"formula": "Y3Sc2Al3O12", "space_group": "Ia-3d", "property": "the gap and the moments in a hybrid functional", "method": {"name": "a hybrid functional, starting from the crystal as relaxed in r²SCAN", "program": "dft", "settings": {"hybrid": "r2SCAN0"}, "run_in": "r²SCAN0", "as_run": ["The DFT code calculated the crystal as relaxed in r²SCAN, with no atom moved, in r²SCAN0, which has 25% exact exchange at every range, with the rest of exchange and correlation from r²SCAN."], "in_general": "Bands and any moments are made self-consistent in the hybrid from the ground state's magnetic order, with atoms held and without spin–orbit coupling. The less a crystal screens, the more exact exchange it needs. In our tests against 125 nonmagnetic solids' measured gaps, HSE06 was mostly nearer where PBE0 gave under 5 eV, which averaged 0.5 too wide. PBE0 was nearer above. Beyond 6.5 eV both fell short. The DFT code gives the levels and the moments, and our own scripts find the band edges among them."}, "notes": ["The DFT code calculated the crystal as relaxed in r²SCAN, with no atom moved, in r²SCAN0, which has 25% exact exchange at every range, with the rest of exchange and correlation from r²SCAN."], "structure": {"cell": {"a": 12.333}, "sites": [["Y", "24c", 0.125, 0, 0.25], ["Sc", "16a", 0, 0, 0], ["Al", "24d", 0.375, 0, 0.25], ["O", "96h", 0.0315, 0.0568, 0.6568]], "relaxed_in": "r²SCAN", "starting_structure": "a calculated one from the Materials Project"}, "values": {"band_gap_by_r²SCAN0_in_eV": 7.23}, "notes_on_the_results": {"notes": ["Band gap (r²SCAN0): 7.23 eV, direct, at Γ. r²SCAN's own gap is 4.96 eV, and direct."]}, "run_times": {"this_calculation": ["r²SCAN0 single point with band energies (80 atoms, 2×2×2 k-mesh, bands at 1 k-point): 57 s on 32 vCPUs (AMD EPYC)."]}}